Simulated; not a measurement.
{"formula": "Er3Al2", "space_group": "P4_2/mnm", "property": "relaxed structure and formation energy", "method": {"name": "r²SCAN", "program": "our DFT code", "known_error": "On compounds of trivalent lanthanides with 4f in the core in our tests, it missed measured volumes by 1.5% and five formation enthalpies by 0.1 eV per atom on average. Its competing phases and elements may have used one too. Put on one zero, their energies agreed within 0.13 meV per atom in nine of ten, but about one magnetic run in fifty ended in another state."}, "notes": ["A learned potential took the relaxation's first steps, and DFT finished it. No distortion of lower symmetry was looked for, except any that an order of spins or orbitals brings, so the crystal may be unstable against one.", "The hull is built from a list of measured and predicted phases of these elements, in the same method. Most of those were relaxed by a learned potential and then loosely by DFT, which in a few left the potential's cell as it was.", "The states at the Fermi level are averaged over about 0.1 eV.", "A label such as Er1 counts that element's sites, in the structure's order.", "Er is calculated as trivalent, with its 4f electrons held in the core, so their moment and levels are left out. Its PAW file is pslibrary's, regenerated with an added f projector that was set by agreement with VASP."], "caution": "Some of these results are doubtful; see the notes after them.", "structure": {"cell": {"a": 8.119, "c": 7.536}, "sites": [["Er", "4d", 0, 0.5, 0.25], ["Er", "4f", 0.1515, 0.1515, 0], ["Er", "4g", 0.2986, 0.7014, 0], ["Al", "8j", 0.381, 0.381, 0.1976]], "relaxed_in": "r²SCAN", "before_relaxation": {"source": "a calculated one from the Materials Project", "space_group": "P4_2/mnm", "cell": {"a": 8.113, "c": 7.541}, "sites": [["Er", "4d", 0, 0.5, 0.25], ["Er", "4f", 0.1515, 0.1515, 0], ["Er", "4g", 0.2986, 0.7014, 0], ["Al", "8j", 0.3813, 0.3813, 0.1974]]}}, "values": {"formation_energy_eV_per_atom": -0.377, "energy_above_hull_meV_per_atom": 12, "band_gap_eV": 0.0, "states_at_fermi_level_per_eV_per_atom": 0.63, "unenhanced_sommerfeld_coefficient_mJ_per_K2_per_mol_of_atoms": 1.48, "density_g_per_cm3": 7.43, "volume_Å3_per_atom": 24.84, "magnetic_order_without_4f_moments": "antiferromagnetic", "kind_of_order_is_decided_in_this_method": true, "net_moment_without_4f_moments_μB_per_formula_unit": 0.0, "dimensions_of_bonding": 3, "is_polar": false, "nearest_neighbours_Å": {"Al–Al": 2.73, "Er–Al": 3.03}, "neighbours": {"Er1": "4 Al at 3.26 Å and 10 Er (4 at 3.48, 4 at 3.62 and 2 at 3.77 Å)", "Er2": "6 Al (2 at 3.03 and 4 at 3.18 Å) and 5 Er (1 at 3.48 and 4 at 3.62 Å)", "Er3": "6 Al at 3.07 Å and 4 Er at 3.48 Å", "Al": "2 Al at 2.73 and 2.98 Å and 8 Er at 3.03 to 3.26 Å"}, "lowest_mixture_of_other_formulas": [{"formula": "Er2Al", "space_group": "Pnma", "share_of_atoms": 0.6, "formation_energy_eV_per_atom": -0.336, "structure_is_from": "the Materials Project"}, {"formula": "ErAl", "space_group": "Pbcm", "share_of_atoms": 0.4, "formation_energy_eV_per_atom": -0.47, "structure_is_from": "the Materials Project"}], "energy_above_that_mixture_meV_per_atom": 12}, "measured": ["The measured magnetic order is antiferromagnetic, by magnetisation measurements, on a levitation-melted sample (Barbara et al., Journal of Applied Physics, 1968). The calculation holds the 4f electrons of Er in the core, and so leaves out their moments.", "A real order can be non-collinear, or repeat over a longer distance than any of the few arrangements that are calculated.", "Measured on Er3Al2 (phase not stated): density 7.339 g/cm³ (X-ray density)."], "notes_on_the_results": {"notes": ["Its only moments lie outside the 4f shells of Er. The real crystal's order would be set by the 4f moments, which are left out.", "The formation energy is relative to hcp Er (with weak ferromagnetic 5d moments in r²SCAN; another order or stacking of that metal may lie slightly lower) and fcc Al.", "Learned potentials relaxed some other structures of this formula and put them higher, and DFT didn't calculate them, so one may still be lower. The nearest is in space group I4/mcm, and is estimated to lie about 10 meV per atom higher.", "The relaxed crystal is itself among the listed phases, one from the Materials Project, and the Materials Project or the COD lists a sample in its space group.", "Formation energies here have false steps from one lanthanide to the next. The energy above the hull mostly cancels these steps. These calculations overstate the lanthanides' contraction. In our r²SCAN tests against measured cells, insulators' volumes were typically 2% too large with Pr or Nd and 1 to 2% too small with Dy to Tm, against 0.5% too large with Y, La or Lu.", "Only some starts reach its moments, and DFT often gives such a metal moments that the real one lacks, so this one's may not be real."]}, "run_times": {"relaxation_and_ground_state": ["The learned potential PET-OMat, first guess at the structure, which DFT may not use (20 atoms): 8 s on 4 vCPUs (AMD EPYC).", "Our DFT code, r²SCAN single point, 2 runs (20 atoms): 13 s (72 k-points, light settings) and 32 s (3×3×3 k-mesh, spin-polarised) on 4 vCPUs (AMD EPYC).", "Our DFT code, r²SCAN single point, 10 runs (20 atoms): from 9 s (180 k-points) to 1.7 min (180 k-points, spin-polarised) on 16 vCPUs (AMD EPYC), summing to 4.8 min.", "Our DFT code, r²SCAN relaxation (20 atoms, 5×5×5 k-mesh, 5 steps): 11 s on 16 vCPUs (AMD EPYC).", "Our DFT code, r²SCAN single point (20 atoms, 72 k-points, spin-polarised, light settings): 35 s on 16 vCPUs (AMD EPYC).", "Our DFT code, r²SCAN single point with band energies (20 atoms, 180 k-points, bands at 88 k-points, spin-polarised): 3.0 min on 16 vCPUs (AMD EPYC).", "Together these used 2.3 vCPU-hours."]}}